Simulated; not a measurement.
{"material": "amorphous Si₇₂Y₂₁Al₇ oxynitride with 50% N", "nominal_atomic_percent": {"Al": 2.81, "N": 29.9, "O": 29.9, "Si": 28.94, "Y": 8.44}, "how_its_cells_were_made": "The learned potential PET-MAD-S 1.6 cooled 6 melts of about 97 atoms (starting temperature 3900 to 4200 K) at 85 to 91 K/ps, with its pressure corrected to DFT's, to 45% of their starting temperature, and then to 300 K in a few ps. VASP, in r²SCAN+rVV10 without spin, then relaxed each glass's atoms and volume at 0 K. Springs kept the hot anions from pairing. So fast a quench leaves more disorder than a real glass has, and the composition may really crystallise or unmix.", "cell": "Number 4 of 6. One cell's values scatter about the glass's.", "atoms_in_the_cell": {"Al": 3, "N": 29, "O": 29, "Si": 28, "Y": 8}, "structure": {"method": "A learned potential's quench, last relaxed in r²SCAN+rVV10 by our DFT code.", "cubic_cell_side_angstrom": 10.571, "positions_angstrom": {"Al": [[4.28, 6.77, 0.43], [8.08, 10.52, 10.47], [2.93, 9.99, 0.04]], "N": [[3.43, 6.39, 2.1], [5.61, 2.44, 1.94], [8.13, 1.15, 6.44], [9.73, 2.83, 7.98], [3.02, 1.57, 6.63], [7.58, 6.6, 9.6], [6.45, 0.25, 2.94], [1.55, 7.86, 2.9], [9.32, 3.5, 5.35], [8.7, 4.09, 2.47], [6.18, 8.85, 8.65], [8.15, 5.27, 7.16], [1.36, 6.67, 10.48], [8.86, 1.13, 1.25], [8.07, 8.78, 0.55], [9.08, 9.58, 3.11], [0.75, 5.32, 2.01], [4.29, 8.61, 7.09], [1.21, 9.42, 10.01], [6.8, 7.28, 6.17], [3.5, 8.16, 9.89], [5.34, 1.62, 4.96], [4.6, 2.7, 8.96], [3.68, 0.02, 9.04], [9.21, 0.11, 9.0], [9.86, 7.26, 5.91], [3.06, 7.06, 5.12], [0.31, 0.97, 5.32], [1.8, 7.47, 7.58]], "O": [[9.61, 4.36, 0.1], [6.77, 3.52, 4.14], [0.54, 1.44, 10.22], [5.7, 7.72, 0.62], [2.61, 4.35, 8.44], [2.61, 3.44, 0.26], [1.03, 0.45, 7.87], [7.39, 1.88, 8.99], [4.37, 8.78, 3.53], [9.16, 7.04, 2.26], [10.08, 7.58, 8.68], [8.12, 5.69, 4.58], [6.89, 4.15, 9.36], [0.21, 5.19, 7.38], [4.03, 3.93, 5.49], [2.95, 2.15, 3.87], [6.43, 0.52, 0.21], [1.43, 4.74, 4.51], [6.4, 3.08, 6.89], [6.86, 8.16, 3.15], [3.98, 0.1, 1.3], [0.43, 2.82, 1.83], [8.58, 1.56, 3.9], [4.49, 5.2, 10.29], [5.54, 0.81, 7.44], [5.52, 5.52, 7.78], [6.16, 9.62, 5.44], [2.04, 9.63, 5.77], [0.98, 0.32, 1.97]], "Si": [[0.12, 6.99, 7.35], [5.91, 9.28, 3.85], [6.99, 5.58, 8.48], [3.76, 2.3, 5.23], [3.64, 3.99, 9.68], [1.74, 6.65, 1.57], [1.81, 7.9, 9.4], [6.44, 1.47, 6.27], [9.44, 4.14, 6.97], [4.45, 9.08, 8.74], [9.39, 1.74, 5.34], [8.29, 0.42, 2.77], [4.06, 1.28, 8.05], [8.32, 4.11, 4.08], [1.57, 0.59, 6.37], [6.83, 8.01, 10.09], [5.43, 0.76, 1.44], [8.24, 8.37, 2.26], [8.72, 1.45, 8.07], [3.21, 7.54, 3.46], [6.2, 2.92, 8.52], [0.04, 1.34, 1.23], [5.99, 8.57, 6.82], [8.29, 6.62, 6.02], [0.31, 0.04, 9.24], [10.14, 4.24, 1.67], [6.06, 2.09, 3.52], [2.83, 8.23, 6.34]], "Y": [[0.78, 3.67, 9.41], [0.66, 9.84, 3.73], [9.55, 6.84, 0.04], [0.04, 6.32, 3.93], [2.48, 3.85, 2.63], [5.89, 5.12, 5.76], [7.51, 3.14, 0.71], [2.41, 5.16, 6.33]]}}, "density": {"method": "The volume that VASP's r²SCAN+rVV10 gave after the learned potential's quench.", "known_error": "It was 4% from the measured density (root mean square) in 45 oxide glasses and dense films.", "g_per_cm3": 3.44}, "thermal_conductivity": {"method": "Calculated by the harmonic theory of Allen and Feldman, in r²SCAN+rVV10 without spin, by our plane-wave PAW DFT code. That relaxed the cell's atoms again at its volume, to 0.003 eV/Å, and found its force constants by perturbation theory, at 500 eV and Γ. They were interpolated to 4×4×4 wavevectors, with the long-ranged forces of the Born charges. A mode's diffusivity sums its couplings to the others by the heat flux, and we gave that sum's delta function a Gaussian's standard deviation of 1.6 meV, which is four spacings of the lower half of the modes. The modes have Bose–Einstein statistics, and the structure is frozen at every temperature. Anharmonicity, the long free paths of sound waves, any electrons' heat and a film's interfaces are left out.", "known_error": "It usually reads low, and it failed its check on films. For about 55 bulk oxide glasses at room temperature, it gave a median 0.8 of the measured value, and 0.65 to 1.1 for eight in ten. About a quarter of those were measured as diffusivities, which we multiplied by our own heat capacities. For 19 oxide and nitride films the median was 0.8 too, but that range was 0.5 to 1.6, and it predicted the changes between one laboratory's films no better than assuming none. In–Zn and In–Ga–Zn oxides read 0.45 to 0.75, and no oxide of Hf or Zr could be checked. Other temperatures are nearly unchecked, and the cold values can be much lower still, as Si₃N₄'s was at 100 K.", "at_300_k_w_per_m_k": 0.925, "along_x_y_and_z_at_300_k_w_per_m_k": [0.963, 0.849, 0.961], "by_temperature_w_per_m_k": {"100 K": 0.378, "150 K": 0.575, "200 K": 0.726, "250 K": 0.839, "300 K": 0.925, "400 K": 1.04, "500 K": 1.11, "600 K": 1.15}}, "dielectric_response": {"method": "Perturbation theory in r²SCAN+rVV10 by our DFT code, on a shifted 2×2×2 mesh, with the ions' part from the harmonic modes at Γ. One soft mode can dominate that part in a cell.", "known_error": "These weren't themselves checked against measurements. In 356 oxide cells both constants were a median 2% above those of a method in VASP, whose static constant erred by about 25% against measured oxides. That one was 1.6 to 1.8 times too high for five of nine films with much La or Zr, and only 0.4 to 0.6 of the four highest measured constants, those of Nb₂O₅, SrTa₂O₆, LaLuO₃ and a bismuth borate.", "electronic_dielectric_constant": 3.58, "static_dielectric_constant": 9.97, "mean_born_charges_e": {"Al": 2.82, "N": -2.35, "O": -2.05, "Si": 3.2, "Y": 3.66}}, "run_times": ["r²SCAN+rVV10 relaxation, perturbation theory with a field and Allen–Feldman sums in our DFT code (97 atoms): 341 s on 16 vCPUs (AMD EPYC)."]}